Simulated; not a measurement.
{"formula": "Rb2Na(O2)4", "space_group": "C2/m", "property": "orbital make-up of the electronic states", "method": {"name": "r²SCAN, with Löwdin's projections of the states", "program": "our DFT code", "known_error": "In our tests on 61 crystals, our DFT code and VASP agreed within 0.05 eV on a centre and 1 point on a share nine times in ten, but another choice of orbitals often changes a share by 10 to 60% of itself, and typically moves a centre by 0.1 eV, or by 0.3 for an early metal's d and 0.7 for a metal's p."}, "notes": ["Our DFT code projects the states on free atoms' orbitals, made orthogonal by Löwdin's method, and our own script averages over energy, so counts and shares are approximate.", "A shell's centre is the mean energy of the middle 80% of its filled states, over all its element's atoms, and its marks are the means around their 10% and 90% points. Its count includes its share of the bonds, so a formally empty shell has one too.", "What a shell has below the lowest energy that is counted, as in the 2s bands of N, O and F, is left out, so its count can be short.", "Energies are from the Fermi level, and states are counted down to −12 eV, or −17 for Rb 4p. A shell may have gaps between its marks, so its centre is a mean and needn't be a level. Weight in a distant band can pull a mark far out, and the centre too.", "Densities of states are of both spins, and are converged to about 5%, except beside narrow peaks and in dips. Those at the Fermi level are averaged over about 0.1 eV, so beside a steep edge they take in its tail.", "The empty d shell of Rb isn't projected on, though those of Ca, Sr and Ba are. So the other atoms' figures take in part of that weight, and can read up to about a fifth higher than they would beside one of those three.", "The rest of the states lies in shells that aren't named, such as most elements' outer s, or in no orbital, as between the atoms. Most metals' empty p shells aren't projected on, so their neighbours' counts and shares take in part of that weight.", "These states are calculated without spin–orbit coupling, which would split Rb 4p.", "The remaining notes are on the crystal's structure and ground state.", "The crystal's structure is within 0.1 Å of space group Immm.", "r²SCAN can give a metal moments that are too large, or that the real one lacks, and can choose the wrong order."], "caution": "The crystal's structure or ground state is in some doubt; see the notes after the results.", "structure": {"cell": {"a": 18.295, "b": 4.653, "c": 4.594, "beta": 104.62}, "sites": [["Rb", "4i", 0.3603, 0, 0.3579], ["Na", "2a", 0, 0, 0], ["O", "4i", 0.0376, 0, 0.5384], ["O", "4i", 0.4627, 0, 0.9582], ["O", "8j", 0.193, 0.1372, 0.2012]], "relaxed_in": "r²SCAN", "starting_structure": "a calculated one from the Alexandria database"}, "values": {"filled_shells": {"Rb 4p": {"electrons_per_atom": 6.0, "centre_eV": -10.83, "lower_mark_eV": -11.0, "upper_mark_eV": -10.3}, "O 2p": {"electrons_per_atom": 4.1, "centre_eV": -5.24, "lower_mark_eV": -7.9, "upper_mark_eV": -0.9}}, "states_at_the_fermi_level_per_eV_per_atom": 0.32, "mean_states_per_eV_per_atom_in_ranges_from_the_fermi_level": {"−1.5 to 0 eV": 0.33, "−0.3 to 0 eV": 0.44, "0 to 0.3 eV": 0.28, "0 to 1.5 eV": 0.3}, "shares_at_the_fermi_level_percent": {"O 2p": 98, "the rest": 2}, "states_at_the_fermi_level_per_eV_per_atom_of_its_element": {"O 2p": 0.42}}, "ground_state": {"method": "r²SCAN", "program": "our DFT code", "energy_above_hull_meV_per_atom": 0, "magnetic_order": "ferromagnetic", "kind_of_order_is_decided_in_this_method": false}, "notes_on_the_results": {"notes": ["Within 1.5 eV of the Fermi level the density of states, per eV and atom and averaged over about 0.1 eV, is highest (0.67) at +0.45 eV. It stays above half of that from +0.23 to +0.93 eV. Within 1.5 eV of the Fermi level it is lowest (0.000) at the upper end of that range.", "The remaining notes are on the crystal's structure and ground state.", "The crystal's relaxation moved far from the starting structure.", "The magnetic order is undecided, since the lowest states are too close to rank with confidence.", "The crystal's O₂ or O₃ groups have unpaired electrons, which r²SCAN spreads into a band. The superoxides of K, Rb and Cs are really insulators (Kováčik et al., 2012, arXiv:1206.1423), and this crystal may well be one too."]}, "run_times": {"this_property": ["Our DFT code, r²SCAN single point with density of states (11 atoms, 8×8×8 k-mesh, 15×15×15 k-mesh for the density of states, spin-polarised): 2.0 min on 16 vCPUs (Intel Xeon)."]}}